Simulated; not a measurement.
{"formula": "Rb2SrPbF6", "space_group": "Fm-3m", "property": "orbital make-up of the electronic states", "method": {"name": "r²SCAN, with Löwdin's projections of the states", "program": "our DFT code", "known_error": "In our tests on 61 crystals, our DFT code and VASP agreed within 0.05 eV on a centre and 1 point on a share nine times in ten, but another choice of orbitals often changes a share by 10 to 60% of itself, and typically moves a centre by 0.1 eV, or by 0.3 for an early metal's d and 0.7 for a metal's p."}, "notes": ["Our DFT code projects the states on free atoms' orbitals, made orthogonal by Löwdin's method, and our own script averages over energy, so counts and shares are approximate.", "A shell's centre is the mean energy of the middle 80% of its filled states, over all its element's atoms, and its marks are the means around their 10% and 90% points. Its count includes its share of the bonds, so a formally empty shell has one too.", "What a shell has below the lowest energy that is counted, as in the 2s bands of N, O and F, is left out, so its count can be short.", "Energies are from the valence-band top, and states are counted down to −12 eV, or −17 for Rb 4p and Pb 6s. A shell may have gaps between its marks, so its centre is a mean and needn't be a level. Weight in a distant band can pull a mark far out, and the centre too.", "The shares of the highest filled and the lowest empty state are means over any states that are degenerate with them. Those within 0.3 eV can differ, since a flatter band nearby can outweigh that state.", "The empty d shell of Sr is projected on for the shares, and not for the counts.", "The d shell of Sr is wide enough to take in part of the neighbours' states, so its weight in the filled states can be too high.", "These states are calculated without spin–orbit coupling, which would split Pb 6p and Rb 4p.", "The remaining notes are on the crystal's structure and ground state.", "Without spin–orbit coupling, the gap in r²SCAN of a halide of Tl or Pb is typically about 10% too narrow.", "With spin–orbit coupling a gap in r²SCAN is usually too narrow, so it needn't be nearer the real one than the gap without."], "caution": "Some of these results are doubtful; see the notes after them.", "structure": {"cell": {"a": 9.526}, "sites": [["Rb", "8c", 0.25, 0.25, 0.25], ["Sr", "4a", 0, 0, 0], ["Pb", "4b", 0.5, 0.5, 0.5], ["F", "24e", 0.2477, 0, 0]], "relaxed_in": "r²SCAN", "starting_structure": "a calculated one from the Alexandria database"}, "values": {"filled_shells": {"Rb 4p": {"electrons_per_atom": 6.0, "centre_eV": -9.92, "lower_mark_eV": -10.0, "upper_mark_eV": -9.9}, "Pb 6s": {"electrons_per_atom": 1.9, "centre_eV": -4.41, "lower_mark_eV": -6.7, "upper_mark_eV": -0.2}, "Pb 6p": {"electrons_per_atom": 0.7, "centre_eV": -3.62, "lower_mark_eV": -4.3, "upper_mark_eV": -3.2}, "F 2p": {"electrons_per_atom": 5.7, "centre_eV": -2.79, "lower_mark_eV": -3.6, "upper_mark_eV": -2.3}}, "shares_within_0.3_eV_of_the_valence_band_top_percent": {"F 2p": 59, "Pb 6s": 33, "Sr 4d": 3, "the rest": 5}, "shares_within_0.3_eV_of_the_conduction_band_bottom_percent": {"Pb 6p": 32, "F 2p": 7, "Pb 6s": 3, "Sr 4d": 1, "the rest": 57}, "shares_of_the_highest_filled_state_percent": {"F 2p": 62, "Pb 6s": 33, "the rest": 5}, "shares_of_the_lowest_empty_state_percent": {"Pb 6p": 26, "F 2p": 6, "Pb 6s": 4, "Sr 4d": 2, "the rest": 62}}, "ground_state": {"method": "r²SCAN", "program": "our DFT code", "energy_above_hull_meV_per_atom": 79, "magnetic_order": "none"}, "notes_on_the_results": {"notes": ["The highest energy at which Rb 4p holds most of the states is −9.85 eV, and the next band begins 3.10 eV above that.", "The rest of the states lies in shells that aren't named, such as most elements' outer s, or in no orbital, as between the atoms. At the conduction-band bottom it is so large that the named shells are a poor description. Most metals' empty p shells aren't projected on, so their neighbours' counts and shares take in part of that weight."]}, "run_times": {"this_property": ["Our DFT code, r²SCAN single point with density of states, 2 runs (10 atoms, 5×5×5 k-mesh, 10×10×10 k-mesh for the density of states): 9 to 10 s each on 16 vCPUs (Intel Xeon).", "Of these, the runs added for the analysis of the shells (methods run: r²SCAN) used 2.7 vCPU-minutes.", "Of these, the runs added for the analysis of the band edges (methods run: r²SCAN) used 2.4 vCPU-minutes.", "A calculation may also rest on runs that weren't added for it."]}}